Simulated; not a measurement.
{"material": "monolayer PbI₂ on Rh(111)", "family": "contacts to monolayer semiconductors", "design": {"channel": "PbI2", "contact": "Rh", "face": null}, "system": "monolayer PbI₂ on Rh(111)", "channel": "PbI₂", "contact": "Rh", "contact_structure": "fcc", "contact_face": "(111)", "method": "One unstrained sheet on a slab of the contact, relaxed in r²SCAN+rVV10 by our DFT code, with 0.1 eV of Gaussian smearing, from a structure that the learned potential PET-MAD had chosen and relaxed. The Fermi level and the electrostatic potential are from r²SCAN+rVV10 single points in our DFT code. The work of separation is from r²SCAN+rVV10 single points on the whole and its two parts, in our DFT code. The free sheet's HSE06 band edges, from our DFT code, with spin–orbit shifts from HSE06 runs with and without the coupling in our DFT code, are placed by the electrostatic potential at the sheet's innermost atoms. The values are the cells' weighted mean. The check against measurements used spin–orbit shifts from r²SCAN+rVV10 in VASP, and wasn't repeated with the shifts that are used here.", "check_against_measurements": {"summary": "Against published spectra of 18 monolayers on clean conductors (such as those of Bruix et al.), hole barriers were 0.20 eV off (root mean square, and 0.64 at worst), and the change from one channel to another 0.13 eV off, while three monolayer transistors' electron barriers (Xing et al. and Liu et al.) were 0.16 to 0.63 eV under the calculated ones. The change from one contact to another is much less sure: in those spectra it was 0.23 eV off, no better than predicting no change (0.20), and in devices, mostly of thicker flakes that were calculated as one sheet, it was 0.34 eV off against 0.42, a gain that rests on one laboratory's series, with only 5 of 14 large calculated changes measured at half their size or more. One more measured contact gave no result, as its relaxation didn't settle. A later comparison, with one spectrum each of MoSSe, WSSe, PtTe₂, phosphorene, arsenene and PbI₂ (such as that of Sakano et al.), was worse: their hole barriers were 0.38 eV off (0.73 for phosphorene), and a change of channel 0.41 eV, against 0.73 for predicting none. Beyond those, only the dichalcogenides of Mo and W, PtSe₂, InSe and GaSe were compared. The other properties, the metallic compounds and most of the other contacts weren't.", "properties": {"electron barrier": {"bar": "missed, with an error of 0.23 eV in a change of contact in spectra, against 0.20 for predicting no change, though it met the bar in devices and, over all the spectra, for a change of channel", "least_change_taken_as_resolved": "0.45 eV"}, "hole barrier": {"bar": "missed, with an error of 0.23 eV in a change of contact in spectra, against 0.20 for predicting no change, though it met the bar in devices and, over all the spectra, for a change of channel", "least_change_taken_as_resolved": "0.45 eV"}}, "failed": {"a barrier's change between two contacts, against spectra": "an error in a change of 0.23 eV, against a bar of 0.40 and 0.20 for predicting no change, though it beat that against devices"}}, "limits": "This is an ideal, clean and static contact to an undoped sheet, unlike a metal that is evaporated straight onto one. The free sheet's edges are moved rigidly, which leaves out the contact's screening of the gap and the mixing of their states. Barriers read from transistors can be far lower. Only pure Fe, Co and Ni have spin, and no charge density wave is looked for, though a contact's free top layer can relax into one. The sheet can shift one thin slab's work function by up to about 0.3 eV.", "caution": "Some of these results are doubtful; see the notes after them.", "definitions": "The electron barrier is the sheet's conduction edge less the Fermi level, and the hole barrier the Fermi level less its valence edge. The spacing is between the two facing planes of atoms. The work of separation parts the two without letting either relax.", "free_sheet": {"structure": "1T", "lattice_A": [4.556, 4.556], "ionisation_energy_eV": 6.732, "electron_affinity_eV": 4.278}, "values": {"electron_barrier_eV": 0.05, "hole_barrier_eV": 2.404, "work_function_of_slab_underside_eV": 5.298, "vacuum_level_change_on_adding_sheet_eV": -1.005, "rigid_work_of_separation_J_per_m2": 0.686, "spacing_between_outer_planes_A": 2.762}, "cells": [{"contact_thickness": "4 planes", "contact_strains": [-0.0179, -0.0179], "area_A2": 17.97, "weight": 0.5, "values": {"electron_barrier_eV": 0.048, "hole_barrier_eV": 2.406, "work_function_of_slab_underside_eV": 5.268, "vacuum_level_change_on_adding_sheet_eV": -0.976, "rigid_work_of_separation_J_per_m2": 0.672, "spacing_between_outer_planes_A": 2.762}, "largest_force_eV_per_A": 0.025, "structure_from_learned_potential": {"cell_A": [[4.556, 0.0, 0.0], [-2.278, 3.945, 0.0], [0.0, 0.0, 27.128]], "symbols": ["I", "Pb", "I", "Rh", "Rh", "Rh", "Rh", "Rh", "Rh", "Rh", "Rh", "Rh", "Rh", "Rh", "Rh"], "positions_A": [[4.491, -0.038, 20.128], [4.481, 2.591, 18.237], [6.767, 1.272, 16.293], [0.0, 0.003, 13.527], [2.28, 1.32, 13.628], [0.001, 2.634, 13.534], [1.519, 2.63, 11.371], [1.519, 0.0, 11.371], [-0.759, 1.315, 11.371], [0.759, 1.315, 9.184], [3.037, 2.63, 9.184], [0.759, 3.945, 9.184], [4.556, 0.0, 7.0], [2.278, 1.315, 7.0], [0.0, 2.63, 7.0]]}, "structure_after_dft": {"cell_A": [[4.556, 0.0, 0.0], [-2.278, 3.945, 0.0], [0.0, 0.0, 27.128]], "symbols": ["I", "Pb", "I", "Rh", "Rh", "Rh", "Rh", "Rh", "Rh", "Rh", "Rh", "Rh", "Rh", "Rh", "Rh"], "positions_A": [[4.512, -0.025, 20.138], [4.507, 2.602, 18.236], [6.791, 1.291, 16.319], [-0.001, -0.001, 13.524], [2.277, 1.314, 13.62], [-0.001, 2.63, 13.526], [1.519, 2.63, 11.356], [1.519, 0.0, 11.356], [-0.759, 1.315, 11.356], [0.759, 1.315, 9.191], [3.037, 2.63, 9.191], [0.759, 3.945, 9.191], [4.556, 0.0, 7.005], [2.278, 1.315, 7.005], [0.0, 2.63, 7.005]]}}, {"contact_thickness": "5 planes", "contact_strains": [-0.0179, -0.0179], "area_A2": 17.97, "weight": 0.5, "values": {"electron_barrier_eV": 0.052, "hole_barrier_eV": 2.402, "work_function_of_slab_underside_eV": 5.329, "vacuum_level_change_on_adding_sheet_eV": -1.034, "rigid_work_of_separation_J_per_m2": 0.7, "spacing_between_outer_planes_A": 2.763}, "largest_force_eV_per_A": 0.025, "structure_from_learned_potential": {"cell_A": [[4.556, 0.0, 0.0], [-2.278, 3.945, 0.0], [0.0, 0.0, 29.351]], "symbols": ["I", "Pb", "I", "Rh", "Rh", "Rh", "Rh", "Rh", "Rh", "Rh", "Rh", "Rh", "Rh", "Rh", "Rh", "Rh", "Rh", "Rh"], "positions_A": [[4.504, -0.05, 22.351], [4.494, 2.577, 20.461], [6.778, 1.26, 18.519], [0.001, 0.002, 15.748], [2.281, 1.319, 15.856], [0.002, 2.632, 15.755], [1.519, 2.63, 13.6], [1.519, 0.0, 13.6], [-0.759, 1.315, 13.6], [0.759, 1.315, 11.384], [3.037, 2.63, 11.384], [0.759, 3.945, 11.384], [4.556, 0.0, 9.179], [2.278, 1.315, 9.179], [0.0, 2.63, 9.179], [1.519, 2.63, 7.0], [1.519, 0.0, 7.0], [-0.759, 1.315, 7.0]]}, "structure_after_dft": {"cell_A": [[4.556, 0.0, 0.0], [-2.278, 3.945, 0.0], [0.0, 0.0, 29.351]], "symbols": ["I", "Pb", "I", "Rh", "Rh", "Rh", "Rh", "Rh", "Rh", "Rh", "Rh", "Rh", "Rh", "Rh", "Rh", "Rh", "Rh", "Rh"], "positions_A": [[4.519, -0.032, 22.355], [4.515, 2.594, 20.454], [6.798, 1.284, 18.542], [-0.001, -0.001, 15.746], [2.276, 1.314, 15.845], [-0.001, 2.63, 15.747], [1.519, 2.63, 13.59], [1.519, 0.0, 13.59], [-0.759, 1.315, 13.59], [0.759, 1.315, 11.386], [3.037, 2.63, 11.386], [0.759, 3.945, 11.386], [4.556, 0.0, 9.181], [2.278, 1.315, 9.181], [0.0, 2.63, 9.181], [1.519, 2.63, 7.005], [1.519, 0.0, 7.005], [-0.759, 1.315, 7.005]]}}], "notes_on_the_results": {"notes": ["some of the sheet's atoms lie about a bond's length from the contact's, so mixed states may lie in its gap"]}, "run_times": ["starting structure from the learned potential PET-MAD, 2 runs (15 to 18 atoms): 28 to 33 s each on 16 vCPUs (AMD EPYC).", "r²SCAN+rVV10 relaxation in our DFT code, 2 runs (15 to 18 atoms): 50 to 95 s each on 16 vCPUs (AMD EPYC, Intel Xeon).", "r²SCAN+rVV10 single point in our DFT code, 2 runs (15 to 18 atoms): 52 to 126 s each on 16 vCPUs (AMD EPYC, Intel Xeon).", "r²SCAN+rVV10 single points on the whole and its two parts in our DFT code, 2 runs (15 to 18 atoms): 32 to 33 s each on 16 vCPUs (AMD EPYC).", "HSE06 run on the free sheet of PbI₂ for its spin–orbit shifts, without the coupling, started from r²SCAN, in our DFT code (3 atoms): 760 s on 16 vCPUs (Intel Xeon).", "HSE06 run on the free sheet of PbI₂ for its spin–orbit shifts, with the coupling, started from r²SCAN, in our DFT code (3 atoms): 3,174 s on 16 vCPUs (Intel Xeon)."]}